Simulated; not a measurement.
{"formula": "Y6SbAs3Se2", "space_group": "C2/m", "property": "relaxed structure and formation energy", "method": {"name": "r²SCAN+rVV10", "program": "dft"}, "notes": ["A learned potential took the relaxation's first steps, and DFT finished it. No distortion of lower symmetry was looked for, except any that an order of spins or orbitals brings, so the crystal may be unstable against one.", "The values with spin–orbit coupling rest on a further run, with no atom moved. All the others leave it out.", "The hull is built from a list of measured and predicted phases of these elements, in the same method. Most of those were relaxed by a learned potential and then loosely by DFT, which in a few left the potential's cell as it was.", "In our tests the cohesive energies of 22 transition metals missed by 0.4 eV per atom on average, and a compound carries its elements' errors in proportion.", "The states at the Fermi level are averaged over about 0.1 eV.", "A label such as Y1 counts that element's sites, in the structure's order.", "The formation energy is relative to hcp Y (ferromagnetic in r²SCAN+rVV10, unlike the real metal; the moments lower that metal by about 40 meV per Y atom), rhombohedral Sb, grey As and trigonal Se.", "Our list of phases has no other structure of this formula, so none was compared."], "structure": {"cell": {"a": 18.053, "b": 4.129, "c": 8.301, "beta": 103.65}, "sites": [["Y", "4i", 0.1642, 0, 0.5903], ["Y", "4i", 0.1713, 0, 0.0774], ["Y", "4i", 0.4981, 0, 0.2614], ["Sb", "2a", 0, 0, 0], ["As", "2c", 0, 0, 0.5], ["As", "4i", 0.3333, 0, 0.1686], ["Se", "4i", 0.3315, 0, 0.6636]], "relaxed_in": "r²SCAN+rVV10", "before_relaxation": {"source": "a calculated one from the Alexandria database", "space_group": "C2/m", "cell": {"a": 18.162, "b": 4.157, "c": 8.34, "beta": 103.63}, "sites": [["Y", "4i", 0.164, 0, 0.5903], ["Y", "4i", 0.1715, 0, 0.0776], ["Y", "4i", 0.4982, 0, 0.2617], ["Sb", "2a", 0, 0, 0], ["As", "2c", 0, 0, 0.5], ["As", "4i", 0.3335, 0, 0.1685], ["Se", "4i", 0.3315, 0, 0.6636]]}}, "values": {"formation_energy_eV_per_atom": -1.876, "energy_above_hull_meV_per_atom": 15, "cohesive_energy_eV_per_atom": 5.5, "band_gap_eV": 0.0, "states_at_fermi_level_per_eV_per_atom": 0.29, "unenhanced_sommerfeld_coefficient_mJ_per_K2_per_mol_of_atoms": 0.67, "density_g_per_cm3": 5.73, "volume_Å3_per_atom": 25.05, "magnetic_order": "none", "formation_energy_with_spin_orbit_eV_per_atom": -1.876, "band_gap_with_spin_orbit_eV": 0.0, "states_at_fermi_level_with_spin_orbit_per_eV_per_atom": 0.29, "dimensions_of_bonding": 3, "is_polar": false, "nearest_neighbours_Å": {"Y–As": 2.84, "Y–Se": 2.94, "Y–Sb": 3.0}, "neighbours": {"Y1": "3 As (2 at 2.87 and 1 at 2.88 Å) and 3 Se (1 at 2.94 and 2 at 2.96 Å) [YAs₃Se₃ octahedron]", "Y2": "3 As (1 at 2.84 and 2 at 2.89 Å), 2 Se at 2.99 Å and 1 Sb at 3.01 Å", "Y3": "3 As (2 at 2.86 and 1 at 2.89 Å), 1 Se at 2.99 Å and 2 Sb at 3.00 Å [YAs₃Se, with angles of 91, 92, 93 and 177°]", "Sb": "6 Y (4 at 3.00 and 2 at 3.01 Å) [octahedron, angles 87 to 93°]", "As1 and As2": "6 Y at 2.84 to 2.89 Å", "Se": "6 Y (1 at 2.94, 2 at 2.96 and 3 at 2.99 Å)"}, "shortest_distances_of_other_pairs_Å": {"Y–Y": 3.95}, "lowest_mixture_of_other_formulas": [{"formula": "Y3As2Se", "space_group": "Immm", "share_of_atoms": 0.6, "formation_energy_eV_per_atom": -1.972, "structure_is_from": "OQMD"}, {"formula": "Y2AsSe", "space_group": "I4_1/amd", "share_of_atoms": 0.2, "formation_energy_eV_per_atom": -2.007, "structure_is_by_analogy": true}, {"formula": "Y6Sb5Se", "space_group": "C2/m", "share_of_atoms": 0.2, "formation_energy_eV_per_atom": -1.53, "structure_is_from": "Alexandria"}], "energy_above_that_mixture_meV_per_atom": 15}, "notes_on_the_results": {"notes": ["Through its 3 As and 3 Se, Y1 shares edges with 12 Y, and corners with 6 Y (Y–As/Se–Y 179 to 180°). Through its 3 As and 2 Se, Y2 shares edges with 8 Y, and corners with 9 Y (Y–As/Se–Y 92 to 180°). Through its 3 As and 1 Se, Y3 shares edges with 5 Y, and corners with 10 Y (Y–As/Se–Y 92 to 180°). That count leaves out Sb.", "No lower state came from starting with parallel spins."], "on_the_method": {"known_error": "On compounds with a large volume per atom in our tests, it missed measured formation enthalpies by 0.06 eV per atom and volumes by 1.7% on average. Its competing phases and elements may have used any of our builds. Put on one zero, their energies agreed within 0.13 meV per atom in nine of ten, but about one magnetic run in fifty ended in another state."}}, "run_times": {"relaxation_and_ground_state": ["The learned potential PET-MAD, first guess at the structure, which DFT may not use (12 atoms): 9 s on 4 vCPUs (AMD EPYC).", "r²SCAN+rVV10 single point (12 atoms, 36 k-points, spin-polarised): 20 s on 4 vCPUs (AMD EPYC).", "r²SCAN+rVV10 single point, 4 runs (12 atoms): from 6 s (120 k-points, light settings) to 13 s (288 k-points) on 16 vCPUs (AMD EPYC), summing to 39 s.", "r²SCAN+rVV10 relaxation (12 atoms, 135 k-points, 5 steps): 15 s on 16 vCPUs (AMD EPYC).", "r²SCAN+rVV10 single point with band energies (12 atoms, 160 k-points, bands at 225 k-points): 20 s on 16 vCPUs (AMD EPYC).", "r²SCAN+rVV10 single point with density of states (12 atoms, 80 k-points, 640-point k-mesh for the density of states): 17 s on 16 vCPUs (AMD EPYC).", "r²SCAN+rVV10+SOC single point with density of states (12 atoms, 80 k-points, 640-point k-mesh for the density of states): 49 s on 16 vCPUs (AMD EPYC).", "Together these used 39 vCPU-minutes."]}}